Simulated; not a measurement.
{"formula": "CdZnCo2F8", "space_group": "Cmmm", "property": "altermagnetism and spin splitting", "method": {"name": "r²SCAN+U (U = 2.3 eV on Co)", "program": "dft", "known_error": "Its classing of a given order agreed with a second analysis for all 137 antiferromagnets in our tests, so it is as sure as the calculated order and structure."}, "notes": ["These values belong to the calculated collinear order, which may well not be the real one, and another order would have others.", "In the calculated order, spins are parallel out to 3.15 Å, and opposed in all of the Co–Co pairs at 3.36 Å and in half at 4.80 Å. The real crystal's pattern can be another.", "The remaining notes are on the crystal's structure and ground state.", "In our tests on five chlorides and bromides, the gap in r²SCAN with a U was up to 1.5 eV too narrow. We have tested no fluoride, whose gap may be several eV too narrow.", "r²SCAN+U can choose the wrong magnetic order, or give one to a crystal that really has none."], "values": {"is_altermagnet": false, "largest_spin_moment_within_a_sphere_μB": 2.64}, "structure": {"cell": {"a": 6.763, "b": 6.813, "c": 6.508}, "sites": [["Cd", "2a", 0, 0, 0], ["Zn", "2d", 0, 0, 0.5], ["Co", "4l", 0, 0.5, 0.258], ["F", "4i", 0, 0.3202, 0], ["F", "4j", 0, 0.3029, 0.5], ["F", "8o", 0.2022, 0, 0.2697]], "relaxed_in": "r²SCAN+U (U = 2.3 eV on Co)", "starting_structure": "a calculated one from the Alexandria database"}, "ground_state": {"method": "r²SCAN+U", "program": "dft", "energy_above_hull_meV_per_atom": 23, "magnetic_order": "antiferromagnetic"}, "notes_on_the_results": {"notes": ["It isn't an altermagnet, since a translation takes one spin's atoms to the other's, which makes the two spins' bands the same at every k-point. None of the orders that were searched is one."]}}